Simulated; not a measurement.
{"formula": "C12H8Br2N4Ni", "space_group": "Pnnm", "property": "magnetic ground state among collinear orders", "method": {"name": "r²SCAN+rVV10", "program": "dft", "known_error": "On insulators without a U in our tests, it told rightly whether a magnet has a net moment or is an antiferromagnet in 124 of 135, missed measured ordered moments by 0.4 μB on average, and gave an order to 9 of 22 that really have none. Its competing phases and elements may have used any of our builds. Put on one zero, their energies agreed within 0.13 meV per atom in nine of ten, but about one magnetic run in fifty ended in another state."}, "notes": ["The moments are spins alone, and a site's is that within a sphere whose radius is about 0.4 of its atom's shortest bond.", "A label such as N1 counts that element's sites, in the structure's order.", "Without a U, the gap in r²SCAN+rVV10 of a compound with moments on an open d shell can be several times too narrow."], "caution": "Some of these results are doubtful; see the notes after them.", "values": {"magnetic_order": "ferromagnetic", "kind_of_order_is_decided_in_this_method": false, "net_moment_μB_per_formula_unit": 2.0, "magnetisation_T": 0.067, "site_moments_μB": {"Ni": 1.55, "N1": 0.04, "Br": 0.12}, "list_of_orders": [{"order": "spins opposed in none of the Ni–Ni pairs at 3.69 Å, all at 7.13 Å and half at 13.85 Å", "energy_meV_per_magnetic_atom": -0.1}, {"order": "parallel spins", "energy_meV_per_magnetic_atom": 0}, {"order": "spins opposed in none of the Ni–Ni pairs at 3.69 Å, none at 7.13 Å and half at 13.85 Å", "energy_meV_per_magnetic_atom": 0.0}, {"order": "spins opposed in none of the Ni–Ni pairs at 3.69 Å, none at 7.13 Å and all at 13.85 Å", "energy_meV_per_magnetic_atom": 0.0}, {"order": "spins opposed in all of the Ni–Ni pairs at 3.69 Å, none at 7.13 Å and half at 13.85 Å", "energy_meV_per_magnetic_atom": 7.7}]}, "structure": {"cell": {"a": 7.133, "b": 26.516, "c": 3.688}, "sites": [["Ni", "2a", 0, 0, 0], ["C", "4g", 0.0534, 0.1122, 0], ["C", "4g", 0.1429, 0.1584, 0], ["C", "4g", 0.3386, 0.1588, 0], ["C", "4g", 0.3323, 0.0688, 0], ["C", "4g", 0.4347, 0.113, 0], ["C", "4g", 0.4417, 0.2048, 0], ["N", "4g", 0.1446, 0.068, 0], ["N", "4g", 0.4682, 0.7589, 0], ["H", "4g", 0.0978, 0.8902, 0], ["H", "4g", 0.0638, 0.1931, 0], ["H", "4g", 0.4024, 0.0327, 0], ["H", "4g", 0.4139, 0.8887, 0], ["Br", "4g", 0.2823, 0.4665, 0]], "relaxed_in": "r²SCAN+rVV10", "starting_structure": "a measured one from the Crystallography Open Database"}, "ground_state": {"method": "r²SCAN+rVV10", "program": "dft", "energy_above_hull_meV_per_atom": 283}, "notes_on_the_results": {"notes": ["By their coarse meshes of k-points, the list's energies can be several meV off.", "The magnetic order is undecided, since the lowest states are too close to rank with confidence. One of them has opposed spins and no net moment, and the values are for another.", "No state is clearly lower than this one, of those found from seven collinear starts. The list's distances and energies, per Ni, are from rougher runs with fewer k-points, on the structure relaxed from parallel spins. With the full k-points, and relaxed only where that promised a gain, the best other state lies 0.1 meV per Ni lower. That is so slight that parallel spins are shown by convention. The list leaves out further states, from +7.7 up."]}}